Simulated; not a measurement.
{"what": "the N 1s, O 1s, Hf 4f and In 3d XPS lines at a defect", "defect": "a vacancy of O", "passivant": "NH", "place": "0.6 Å into the amorphous In₂O₃ from interface 1, amorphous In₂O₃ under amorphous HfO₂", "stack": "amorphous HfO₂ on amorphous In₂O₃", "series": ["XPS lines: the passivants of one O vacancy (at O237, a vacancy of O) in a stack of amorphous HfO₂ on amorphous In₂O₃, by the passivant"], "model": "The clean cell has 250 atoms and is 11.0 × 11.0 Å in the plane. It repeats 14 Å of amorphous In₂O₃ and 12 Å of amorphous HfO₂, with no vacuum. The periodic stack has 14 Å of amorphous In₂O₃ and 12 Å of amorphous HfO₂, with two abrupt interfaces and no hydrogen. Both glasses were melted and quenched together, with walls to keep their cations from mixing, on the learned potential NEP89, and then annealed on the learned potential PET-MAD, while a restraint kept the layers from polarising along the normal. This one was chosen from 8 that r²SCAN relaxed, by their energies, gaps, built-in fields and odd coordinations. r²SCAN aged it by keeping whichever of 420 local disturbances lowered it without ordering the glass further, and relaxed its atoms and its period at a fixed area. It is one model of many possible local structures.", "method": "XPS binding energies by ΔSCF in VASP 6.6.1, with plane waves to 420 eV and PAW potentials, in the screened hybrid HSE06, the meta-GGA r²SCAN and the GGA PBEsol, each self-consistent. A binding energy is the total energy with one core electron taken from one atom, less the ground state's, with the atoms held. The valence electrons relax about the hole. The hole is spherical and has no spin, and the other core electrons are frozen, so there are no multiplets, spin–orbit splittings, satellites or widths. The structures were relaxed beforehand in our DFT code's HSE06. The runs have the one k-point (¼, ¼, ¼). The electron leaves the cell, and the hole's periodic images are removed by this study's own solution of Komsa and Pasquarello's model, with the layers' calculated optical permittivities. That leaves a lone hole at its nearest interface, with the thick layer on each side going on for ever, and with any layer of under 8.5 Å between them as it is. No layer has free carriers. The defect has the lowest form that a search found near its site, from starts that were built by rule or proposed by learned potentials. It's named as it was built, and its bonds show what it became. Only a few of the added and near atoms have a hole. Most near ones were picked for a bond to an added atom or for the largest change of their potential in our DFT code, so they aren't typical. Each charge has the spin that a search for lower electronic states found in our DFT code, and keeps it with the hole. Of the charges that stayed at the defect, those given are up to three that HSE06 has lowest as the Fermi level crosses the upper half of the gap of amorphous In₂O₃, with the one at its top, and the neutral one of a bare O vacancy. None under −4 was tried, and those over +4 only for some impurities and added protons. The defect's own images are removed by that model too, with static permittivities, and its cell is lined up with the clean stack at the far atoms. The PAW files are H, Hf_sv_GW, In_d, N and O. VASP's warning from BRMIX comes once, as a charged cell's run starts from neutral atoms' densities, and is harmless there. Where mixing didn't settle, a run went on by direct minimisation, and any error from FEXCP is that first try's.", "known_errors": "Against measurements, this study's HSE06 values (r²SCAN's at metals) were off on average by 0.32 eV (28.4%) in 55 shifts of atoms at interfaces or defects (with the right sign in 50 of the 51 of 0.3 eV or more), 0.33 eV (12.1%) in 16 shifts between layers (with the right sign in 16 of the 16 of 0.3 eV or more) and 0.42 eV (42% of a typical shift of 1 eV) in 38 lines counted from another element's or from a metal's Fermi level. Our marks are 25% with nine right signs in ten for each of the first two groups, and 0.5 eV for the third. By those, the first misses. Without GeO₂'s values, whose miss led us to change Ge's PAW file, the first group was 0.29 eV (26.6%) off, and the first misses. 49 more measured values have no calculated one. A measured peak's assignment to a bonding is itself often inferred, and some were measured on another shell, as Ga's and Ge's 3d. Of the shifts in the first two groups, O's 12 were 0.50 eV (32.1%) off; In's 2 were 0.20 eV (41%) off, too small. As a test of the frozen core, HSE06's shifts between gas molecules were set against all-electron ΔSCF in PySCF: N 1s was, on average over 5 shifts, 0.07 eV (2%) off; O 1s was, on average over 15 shifts, 0.02 eV (1%) off; Hf 4f was, on average over 3 shifts, 0.29 eV (21%) too large; In 3d was, in one shift, within 0.01 eV (1%). In r²SCAN, a cell of twice the area moved six shifts in three clean stacks by up to 0.04 eV (4% of a shift of 1 eV), and a 4 × 4 mesh of k-points by up to 0.01. A shift between two layers includes this model's interface dipole. Its error can only be judged from the band offsets, which have the functional's own error too. Over this study's defects the size checks average 0.02, 0.03 and 0.07 eV at charges 0, ±1 and ±2 (about 9, 3 and 6% of the initial-state changes), though far-reaching forms have none. At ±3 and ±4, where few have one, the correction for the defect's images averages 0.4 eV (25%). No higher charge has one, so those are the least sure. ", "notes": ["With the defect in charge +5, the group has come apart, as H252 has left it; N251 lies 1.4 Å from the site of O237, on which it was put; O107 has moved onto the site of O237; 27 bonds beyond the defect's own atoms have formed or broken, so the changes include a rearrangement of the stack. ", "With the defect in charge +2, 13 bonds beyond the defect's own atoms have formed or broken, so the changes include a rearrangement of the stack.", "An unpaired electron splits the lines of the atoms that it lies on, and the values are of the mean.", "No value is given where it wasn't run, as r²SCAN's hole had drawn electrons into an empty level. That is so in HSE06 for N251 in charge +5.", "No value is given where the hole pulls an empty level under the filled ones, and draws electrons into it, which sudden photoemission need not do. That is so in r²SCAN and PBEsol for N251 in charge +5 and Hf139 in charge +5, and in PBEsol for In3 in charge +5."], "conventions": "A shift is positive where the binding energy is higher, and counts from a layer's mean line in the clean stack: O 1s and In 3d from that of the amorphous In₂O₃ and Hf 4f from that of the amorphous HfO₂. A mean line is that of the layer's regular inner atoms, with their mean initial state and the mean screening of up to three of them. A shift's initial-state part is that of the core's Kohn–Sham level in the ground state, and its final-state part is the rest, which comes from how the hole is screened. Each binding energy is calculated as a difference from the same line in a gas, and put on an absolute scale by the measured N 1s at 405.56 eV in NH₃ (as given in Huang, J. Chem. Theory Comput., 20, 7990, 2024) and O 1s at 539.9 eV in H₂O (as given in Huang, J. Chem. Theory Comput., 20, 7990, 2024). A shift uses no measured value. The valence edge of amorphous In₂O₃ is its bulk's, at the layer's middle in the clean stack, in each functional's own bands, and a crystal's includes spin–orbit coupling. Its distance from this cell's last filled level is our DFT code's, with r²SCAN's for PBEsol. A measurement from the Fermi level is higher by that level's height over the edge. An IAO charge is an atom's charge in our DFT code's intrinsic atomic orbitals, in HSE06, without the hole. Atoms keep their numbers in the clean stack. A depth counts from the plane that divides two layers, which an interface's own atoms can lie on either side of. Interface 1 is amorphous In₂O₃ under amorphous HfO₂. Interface 2 is amorphous In₂O₃ over amorphous HfO₂. Added atoms follow the last. A change is an atom's binding energy with the defect, less its own in the clean stack. Places in Å count from the defect's centre, with z across the layers. In the model of the images the defect is three Gaussian charges of either sign, at that centre and 4 Å above and below it, which add up to its own and are fitted to the far atoms' levels.", "mean_lines_of_the_clean_stack": [{"line": "In 3d", "layer": "amorphous In₂O₃", "inner_atoms": 30, "of_which_a_hole_counts_in_the_mean": 3, "shift_eV": "the zero", "In 3d binding energy from the valence edge of amorphous In₂O₃, less that of gaseous InCl₃ from the vacuum, eV": {"HSE06": -11.24, "r²SCAN": -10.57, "PBEsol": -10.33}, "standard_deviation_of_their_initial_state_shifts_in_PBEsol_eV": 0.19, "slope_of_the_layer's_initial_state_shifts_along_z_in_PBEsol_eV_per_nm": -0.18, "part of the line that is screening by the other layers, in the continuum model, eV": 0.0}, {"line": "O 1s", "layer": "amorphous In₂O₃", "inner_atoms": 43, "of_which_a_hole_counts_in_the_mean": 3, "shift_eV": "the zero", "O 1s binding energy from the valence edge of amorphous In₂O₃, eV": {"HSE06": 527.44, "r²SCAN": 528.15, "PBEsol": 528.51}, "standard_deviation_of_their_initial_state_shifts_in_PBEsol_eV": 0.33, "slope_of_the_layer's_initial_state_shifts_along_z_in_PBEsol_eV_per_nm": -0.18, "part of the line that is screening by the other layers, in the continuum model, eV": 0.0}, {"line": "Hf 4f", "layer": "amorphous HfO₂", "inner_atoms": 21, "of_which_a_hole_counts_in_the_mean": 3, "shift_eV": "the zero", "Hf 4f binding energy from the valence edge of amorphous In₂O₃, less that of gaseous HfF₄ from the vacuum, eV": {"HSE06": -11.4, "r²SCAN": -10.61, "PBEsol": -10.35}, "standard_deviation_of_their_initial_state_shifts_in_PBEsol_eV": 0.19, "slope_of_the_layer's_initial_state_shifts_along_z_in_PBEsol_eV_per_nm": 0.0, "part of the line that is screening by the other layers, in the continuum model, eV": 0.0}, {"line": "O 1s", "layer": "amorphous HfO₂", "inner_atoms": 40, "of_which_a_hole_counts_in_the_mean": 3, "shift_eV": {"HSE06": 0.18, "r²SCAN": 0.19, "PBEsol": 0.23}, "O 1s binding energy from the valence edge of amorphous In₂O₃, eV": {"HSE06": 527.63, "r²SCAN": 528.35, "PBEsol": 528.74}, "standard_deviation_of_their_initial_state_shifts_in_PBEsol_eV": 0.23, "slope_of_the_layer's_initial_state_shifts_along_z_in_PBEsol_eV_per_nm": 0.0, "part of the line that is screening by the other layers, in the continuum model, eV": 0.0}], "the_same_atoms_in_the_clean_stack": [{"atom": "O173", "place": "2.8 Å into the amorphous In₂O₃ from interface 1", "bonds_angstrom": {"In5": 2.051, "In38": 2.096, "In30": 2.117}, "bond_angles_degrees": [101, 122, 137], "iao_charge": -0.83, "O 1s shift, eV": {"HSE06": 0.02, "r²SCAN": 0.03, "PBEsol": 0.01}, "parts_of_PBEsol's_shift_eV": {"initial_state": -0.07, "final_state": 0.08}}, {"atom": "Hf139", "place": "0.6 Å into the amorphous HfO₂ from interface 1", "bonds_angstrom": {"O197": 2.016, "O237": 2.072, "O107": 2.103, "O113": 2.15, "O243": 2.191, "O224": 2.245}, "iao_charge": 1.65, "Hf 4f shift, eV": {"HSE06": -0.08, "r²SCAN": -0.1, "PBEsol": -0.09}, "parts_of_PBEsol's_shift_eV": {"initial_state": -0.04, "final_state": -0.05}}, {"atom": "In3", "place": "2.3 Å into the amorphous In₂O₃ from interface 1", "bonds_angstrom": {"O220": 2.048, "O237": 2.075, "O217": 2.076, "O120": 2.145, "O185": 2.34}, "iao_charge": 1.24, "In 3d shift, eV": {"HSE06": -0.21, "r²SCAN": -0.21, "PBEsol": -0.15}, "parts_of_PBEsol's_shift_eV": {"initial_state": -0.2, "final_state": 0.05}}], "with_the_defect": [{"net_spin_moment_mu_B": 1, "hirshfeld_spins_in_dft's_HSE06": {"O61": 0.16, "O107": 0.15, "N251": 0.54}, "place": "1.3 Å into the amorphous In₂O₃ from interface 1", "new_bonds_angstrom": {"In2–O216": 2.2, "In3–O107": 2.24, "In5–O89": 2.29, "In5–O104": 2.22, "In8–O64": 2.3, "In12–O96": 2.44, "In13–O174": 2.35, "In17–O57": 2.38, "In31–O107": 2.36, "In38–O126": 2.1, "In38–O225": 2.33, "In48–O122": 2.32, "In51–O127": 2.19, "O61–N251": 1.32, "O107–N251": 1.33, "Hf139–O250": 2.5, "Hf139–N251": 2.22, "O173–H252": 0.97}, "broken_bonds_angstrom": {"In2–O79": 3.25, "In5–O61": 3.93, "In5–O239": 3.11, "In7–O61": 4.59, "In8–O96": 3.89, "In12–O107": 3.66, "In23–O111": 3.66, "In24–O107": 4.06, "In32–O83": 3.06, "In39–O109": 3.0, "In46–O225": 3.59, "In51–O128": 3.34, "O107–Hf139": 3.11}, "atoms_with_a_hole": [{"atom": "N251", "which": "added", "place": "0.8 Å into the amorphous In₂O₃ from interface 1", "bonds_angstrom": {"O61": 1.319, "O107": 1.327, "Hf139": 2.224}, "bond_angles_degrees": [114, 120, 126], "iao_charge": 0.14}, {"atom": "O173", "which": "bonded to the added H", "place": "2.3 Å into the amorphous In₂O₃ from interface 1", "bonds_angstrom": {"H252": 0.972, "In5": 2.11, "In38": 2.257, "In30": 2.355}, "iao_charge": -0.74, "O 1s shift, eV": {"HSE06": 2.55, "r²SCAN": 2.51, "PBEsol": 2.31}, "parts_of_PBEsol's_shift_eV": {"initial_state": 1.48, "final_state": 0.83}, "change_eV": {"HSE06": 2.53, "r²SCAN": 2.49, "PBEsol": 2.3}, "parts_of_PBEsol's_change_eV": {"initial_state": 1.55, "final_state": 0.75}}, {"atom": "Hf139", "which": "bonded to the added N", "place": "1.0 Å into the amorphous HfO₂ from interface 1", "bonds_angstrom": {"O197": 1.954, "O243": 2.005, "O224": 2.141, "O113": 2.174, "N251": 2.224, "O250": 2.505}, "iao_charge": 1.57, "Hf 4f shift, eV": {"HSE06": 1.12}, "change_eV": {"HSE06": 1.2}}, {"atom": "In3", "which": "2.9 Å from the defect's centre", "place": "2.5 Å into the amorphous In₂O₃ from interface 1", "bonds_angstrom": {"O217": 2.033, "O220": 2.055, "O120": 2.095, "O185": 2.235, "O107": 2.237}, "iao_charge": 1.25, "In 3d shift, eV": {"HSE06": 0.99, "r²SCAN": 0.92}, "change_eV": {"HSE06": 1.2, "r²SCAN": 1.13}}], "near_atoms_angstrom": {"O107": [-0.63, -0.57, 0.21], "N251": [0.53, -1.13, 0.53], "H252": [-0.53, 1.13, -0.53], "O61": [1.51, -0.82, -0.29], "O173": [-0.65, 1.97, -1.01], "O191": [-0.42, 1.78, 1.89], "In31": [-1.76, 0.22, 2.12], "In3": [-2.04, -1.67, -1.13], "O224": [-0.07, -0.63, 3.16], "O220": [-0.47, -2.9, -1.63], "O217": [-2.3, -0.2, -2.51], "Hf139": [0.69, -2.44, 2.31], "In5": [1.17, 2.9, -1.52], "In12": [1.55, -2.38, -2.1], "In30": [-1.03, 1.26, -3.22], "In38": [-1.18, 3.35, 0.7], "O128": [0.97, 1.71, -3.23], "O90": [-3.14, 2.26, 0.13], "O197": [2.43, -1.8, 2.92]}, "PBEsol's initial-state changes of the near atoms' lines, with no hole, eV": {"O107 1s": 3.46, "O61 1s": 3.52, "O173 1s": 1.55, "O191 1s": 0.8, "In31 3d": 1.16, "In3 3d": 1.12, "O224 1s": 1.02, "O220 1s": 1.36, "O217 1s": 0.84, "Hf139 4f": 1.09, "In5 3d": 1.07, "In12 3d": 1.37, "In30 3d": 0.82, "In38 3d": 0.53, "O128 1s": 0.25, "O90 1s": 0.18, "O197 1s": 1.23}}, {"net_spin_moment_mu_B": 0, "place": "1.3 Å into the amorphous In₂O₃ from interface 1", "new_bonds_angstrom": {"In2–O216": 2.33, "In3–N251": 2.13, "In8–O64": 2.31, "In13–O174": 2.45, "In17–O57": 2.38, "In31–N251": 2.16, "In38–O225": 2.43, "O107–N251": 1.4, "Hf139–O250": 2.47, "N251–H252": 1.02}, "broken_bonds_angstrom": {"In2–O79": 2.98, "In7–O61": 3.63, "In8–O239": 3.12, "In12–O107": 2.77, "In17–O126": 2.84, "In24–O107": 3.49, "In46–O225": 3.38}, "atoms_with_a_hole": [{"atom": "N251", "which": "added", "place": "1.1 Å into the amorphous In₂O₃ from interface 1", "bonds_angstrom": {"H252": 1.022, "O107": 1.402, "In3": 2.133, "In31": 2.164}, "iao_charge": -0.44, "N 1s binding energy from the valence edge of amorphous In₂O₃, eV": {"HSE06": 397.31, "r²SCAN": 397.93, "PBEsol": 398.24}}, {"atom": "O173", "which": "2.5 Å from the defect's centre", "place": "2.7 Å into the amorphous In₂O₃ from interface 1", "bonds_angstrom": {"In5": 2.053, "In30": 2.133, "In38": 2.164}, "bond_angles_degrees": [97, 121, 139], "iao_charge": -0.83, "O 1s shift, eV": {"HSE06": 0.08, "r²SCAN": 0.09, "PBEsol": 0.1}, "parts_of_PBEsol's_shift_eV": {"initial_state": 0.08, "final_state": 0.02}, "change_eV": {"HSE06": 0.06, "r²SCAN": 0.06, "PBEsol": 0.09}, "parts_of_PBEsol's_change_eV": {"initial_state": 0.15, "final_state": -0.06}}, {"atom": "Hf139", "which": "3.4 Å from the defect's centre", "place": "1.0 Å into the amorphous HfO₂ from interface 1", "bonds_angstrom": {"O107": 1.957, "O197": 2.008, "O243": 2.024, "O113": 2.147, "O224": 2.229, "O250": 2.474}, "iao_charge": 1.56, "Hf 4f shift, eV": {"HSE06": 0.19, "r²SCAN": 0.13, "PBEsol": 0.1}, "parts_of_PBEsol's_shift_eV": {"initial_state": 0.18, "final_state": -0.08}, "change_eV": {"HSE06": 0.27, "r²SCAN": 0.22, "PBEsol": 0.19}, "parts_of_PBEsol's_change_eV": {"initial_state": 0.22, "final_state": -0.03}}, {"atom": "In3", "which": "bonded to the added N", "place": "2.4 Å into the amorphous In₂O₃ from interface 1", "bonds_angstrom": {"O220": 2.061, "O217": 2.062, "O120": 2.098, "N251": 2.133, "O185": 2.315}, "iao_charge": 1.21, "In 3d shift, eV": {"HSE06": 0.06, "r²SCAN": 0.03, "PBEsol": 0.08}, "parts_of_PBEsol's_shift_eV": {"initial_state": 0.1, "final_state": -0.02}, "change_eV": {"HSE06": 0.26, "r²SCAN": 0.25, "PBEsol": 0.24}, "parts_of_PBEsol's_change_eV": {"initial_state": 0.3, "final_state": -0.06}}], "near_atoms_angstrom": {"H252": [0.22, 0.39, -0.24], "N251": [-0.22, -0.4, 0.24], "O107": [0.82, -1.25, 0.64], "In3": [-1.51, -1.41, -1.12], "In31": [-1.15, 0.42, 2.01], "O173": [0.11, 2.13, -1.39], "O191": [0.21, 2.05, 1.83], "O61": [2.59, -0.18, -1.12], "O220": [-0.01, -2.72, -1.64], "O217": [-2.04, -0.01, -2.53], "O224": [0.42, -0.4, 3.24], "In5": [2.09, 1.82, -1.83], "In12": [2.01, -2.07, -1.73], "In38": [-0.49, 3.36, 0.28], "Hf139": [1.2, -2.25, 2.28], "O185": [-3.26, -1.02, 0.36], "O90": [-2.53, 2.45, -0.03], "In30": [-0.7, 1.41, -3.23], "O190": [-2.15, -1.3, 2.75]}, "PBEsol's initial-state changes of the near atoms' lines, with no hole, eV": {"O107 1s": 1.8, "In3 3d": 0.3, "In31 3d": 0.38, "O173 1s": 0.15, "O191 1s": 0.07, "O61 1s": 0.61, "O220 1s": 0.45, "O217 1s": 0.24, "O224 1s": 0.38, "In5 3d": 0.13, "In12 3d": 0.54, "In38 3d": -0.08, "Hf139 4f": 0.22, "O185 1s": 0.37, "O90 1s": -0.13, "In30 3d": 0.27, "O190 1s": 0.47}}, {"net_spin_moment_mu_B": 0, "place": "1.0 Å into the amorphous In₂O₃ from interface 1", "new_bonds_angstrom": {"In3–N251": 2.1, "In31–N251": 2.07, "Hf139–N251": 2.24, "N251–H252": 1.02}, "atoms_with_a_hole": [{"atom": "N251", "which": "added", "place": "0.7 Å into the amorphous In₂O₃ from interface 1", "bonds_angstrom": {"H252": 1.016, "In31": 2.073, "In3": 2.1, "Hf139": 2.245}, "iao_charge": -0.91, "N 1s binding energy from the valence edge of amorphous In₂O₃, eV": {"HSE06": 394.31, "r²SCAN": 394.93, "PBEsol": 395.36}}, {"atom": "O173", "which": "3.1 Å from the defect's centre", "place": "2.8 Å into the amorphous In₂O₃ from interface 1", "bonds_angstrom": {"In5": 2.056, "In38": 2.095, "In30": 2.13}, "bond_angles_degrees": [101, 122, 136], "iao_charge": -0.83, "O 1s shift, eV": {"HSE06": 0.06, "r²SCAN": 0.06, "PBEsol": 0.06}, "parts_of_PBEsol's_shift_eV": {"initial_state": 0.0, "final_state": 0.06}, "change_eV": {"HSE06": 0.04, "r²SCAN": 0.04, "PBEsol": 0.05}, "parts_of_PBEsol's_change_eV": {"initial_state": 0.07, "final_state": -0.02}}, {"atom": "Hf139", "which": "bonded to the added N", "place": "0.6 Å into the amorphous HfO₂ from interface 1", "bonds_angstrom": {"O197": 1.986, "O107": 2.12, "O113": 2.145, "O243": 2.165, "N251": 2.245, "O224": 2.247}, "iao_charge": 1.63, "Hf 4f shift, eV": {"HSE06": -0.08, "r²SCAN": -0.1, "PBEsol": -0.08}, "parts_of_PBEsol's_shift_eV": {"initial_state": 0.03, "final_state": -0.11}, "change_eV": {"HSE06": 0.0, "r²SCAN": 0.0, "PBEsol": 0.01}, "parts_of_PBEsol's_change_eV": {"initial_state": 0.07, "final_state": -0.06}}, {"atom": "In3", "which": "bonded to the added N", "place": "2.3 Å into the amorphous In₂O₃ from interface 1", "bonds_angstrom": {"O220": 2.071, "O217": 2.081, "N251": 2.1, "O120": 2.126, "O185": 2.425}, "iao_charge": 1.18, "In 3d shift, eV": {"HSE06": -0.36, "r²SCAN": -0.35, "PBEsol": -0.28}, "parts_of_PBEsol's_shift_eV": {"initial_state": -0.26, "final_state": -0.02}, "change_eV": {"HSE06": -0.15, "r²SCAN": -0.14, "PBEsol": -0.12}, "parts_of_PBEsol's_change_eV": {"initial_state": -0.06, "final_state": -0.06}}], "near_atoms_angstrom": {"H252": [0.33, 0.3, -0.24], "N251": [-0.33, -0.3, 0.24], "In3": [-1.5, -1.01, -1.35], "In31": [-1.25, 0.89, 1.67], "Hf139": [1.02, -1.49, 1.57], "O107": [2.32, -0.9, 0.01], "O191": [0.18, 2.48, 1.47], "O220": [0.08, -2.19, -1.97], "O224": [0.36, 0.18, 2.92], "O173": [0.14, 2.47, -1.81], "In12": [2.19, -1.62, -2.02], "O185": [-3.36, -0.56, 0.13], "O190": [-2.29, -0.74, 2.53], "O217": [-2.14, 0.37, -2.77], "In38": [-0.42, 3.61, -0.14], "O113": [0.47, -3.48, 0.99], "In24": [3.72, 0.65, 0.07], "In5": [2.11, 2.2, -2.31], "O61": [3.19, 0.4, -2.35]}, "PBEsol's initial-state changes of the near atoms' lines, with no hole, eV": {"In3 3d": -0.06, "In31 3d": -0.09, "Hf139 4f": 0.07, "O107 1s": 0.06, "O191 1s": -0.06, "O220 1s": -0.08, "O224 1s": 0.01, "O173 1s": 0.07, "In12 3d": 0.02, "O185 1s": -0.12, "O190 1s": -0.01, "O217 1s": -0.04, "In38 3d": 0.05, "O113 1s": 0.01, "In24 3d": 0.01, "In5 3d": 0.01, "O61 1s": 0.0}}], "agreement_of_the_functionals_on_the_changes": {"margin": 0.1, "all methods": {"on_each_atom's_sign": {"agree": 5, "disagree": 0, "too_close_to_tell": 3}, "on_each_pair's_order": {"agree": 23, "disagree": 0, "too_close_to_tell": 5}}, "r²SCAN against HSE06": {"on_each_atom's_sign": {"agree": 5, "disagree": 0, "too_close_to_tell": 3}, "on_each_pair's_order": {"agree": 24, "disagree": 0, "too_close_to_tell": 4}, "mean_difference": -0.02, "mean_absolute_difference_as_percent_of_the_mean_size": 4.0, "mean_absolute_difference_in_changes_between_atoms_as_percent_of_their_mean_size": 3.7}, "PBEsol against HSE06": {"on_each_atom's_sign": {"agree": 4, "disagree": 0, "too_close_to_tell": 3}, "on_each_pair's_order": {"agree": 16, "disagree": 0, "too_close_to_tell": 5}, "mean_difference": -0.0357, "mean_absolute_difference_as_percent_of_the_mean_size": 12.4, "mean_absolute_difference_in_changes_between_atoms_as_percent_of_their_mean_size": 11.7}}, "median minutes for one hole on 32 CPUs, with each functional starting from the last one's orbitals": {"PBEsol": 8.2, "r²SCAN": 7.1, "HSE06": 54.4}, "run_times": ["single points of the ground state in VASP, in PBEsol, then r²SCAN, then HSE06, 4 runs (250 to 251 atoms): 2,360 to 9,322 s each on 32 vCPUs (AMD EPYC, Intel Xeon).", "single points with a core hole in VASP, in PBEsol, then r²SCAN, then HSE06, 26 runs (250 to 251 atoms): 2,793 to 15,736 s each on 32 vCPUs (AMD EPYC, Intel Xeon).", "single points with a core hole in VASP, in PBEsol, then r²SCAN (251 atoms): 1,972 s on 32 vCPUs (AMD EPYC)."]}